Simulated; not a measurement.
{"formula": "Sr2Zr3O8", "space_group": "C2/m", "property": "point defect", "of": {"defect": "interstitial H"}, "method": {"name": "HSE06 supercell at one k-point, with the atoms held where r²SCAN left them after a search in PBEsol, and corrected for its size", "program": "VASP 6.6.1, with our DFT code for the band gap and the permittivities, and pydefect 0.10.1 for the correction", "known_error": "Hydrogen's levels were 0.09 eV from measured ones on average in eight semiconductors, though in wide gaps it came out deep where a shallow state is also seen."}, "notes": ["Charges from +1 to −1 were calculated, in a supercell of 65 atoms whose images lie 10.0 Å apart. There, at one mean-value k-point, away from Γ, VASP relaxed eleven defect structures with PBEsol, and then, with r²SCAN, the best at each charge that the defect held. A relaxation stops, often at its first step in the second functional, once it is predicted to gain under 4 meV more in the first or 8 meV in the second, and that gain is counted. One that runs out of steps may have up to 50 meV left. The size correction (after Kumagai and Oba) uses a static permittivity of 9.8 to 19.8 by axis.", "Only its likeliest places were calculated, so a lower one may have been missed. Only the nearest neighbours are listed, so longer bonds may be left out.", "The remaining notes are on the crystal's structure and ground state.", "The gap in r²SCAN is typically 20 to 30% too narrow, by our tests."], "caution": "Some of these results are doubtful; see the notes after them.", "structure": {"cell": {"a": 11.857, "b": 6.581, "c": 5.492, "beta": 110.93}, "sites": [["Sr", "4i", 0.2801, 0, 0.842], ["Zr", "2a", 0, 0, 0], ["Zr", "4h", 0, 0.2631, 0.5], ["O", "4i", 0.0966, 0, 0.4079], ["O", "4i", 0.3972, 0, 0.5465], ["O", "8j", 0.1037, 0.2163, 0.8916]], "relaxed_in": "r²SCAN", "starting_structure": "a guess, made by putting other elements into a structure that a learned potential had relaxed, and scaling its cell"}, "values": {"host_band_gap_eV": 5.5, "stable_charges": [1, -1], "transition_levels": [{"charges": "+1/-1", "above_valence_band_eV": 4.29, "below_conduction_band_eV": 1.21}]}, "ground_state": {"method": "r²SCAN", "program": "our DFT code", "energy_above_hull_meV_per_atom": 62, "magnetic_order": "none"}, "notes_on_the_results": {"notes": ["VASP then ran HSE06 on four of the defect's structures and on the perfect cell, with the atoms held. Those are the states that were stable in r²SCAN or might become so, and the hybrid hasn't tested any other charge. The valence-band top is the perfect cell's highest level, moved by r²SCAN's step from its k-point to the true top, and the gap of 5.5 eV is HSE06's by our DFT code.", "As the Fermi level rises through the gap, the defect's charge goes from +1 to −1. (+1/−1) lies 4.29 eV above the valence-band top and 1.21 eV below the conduction-band bottom. It takes more than one electron at once (negative U), and there the charge 0 lies 0.98 eV higher.", "Counting from the valence-band top, the study from r²SCAN's energies, in the same gap, has (+1/−1) at 4.18 eV.", "At a charge of +1, it has 1 O at 0.98 Å. At a charge of −1, it has 2 Zr at 1.89 to 1.97 Å, 4 O at 2.17 to 2.28 Å and 1 Sr at 2.31 Å.", "At a charge of −1, HSE06 leaves a force of 0.7 eV/Å, net of any in the perfect cell, on an atom, so that state might gain up to some tenths of an eV by relaxing.", "HSE06 often makes so wide a gap too narrow, by a few tenths of an eV or, in the widest, by over 2 eV, so levels may lie further from one edge or both than is given, and one just inside the true gap may be missed."]}, "run_times": {"this_property": ["Our DFT code, r²SCAN single point (13 atoms, 48 k-points): 6 s on 4 vCPUs (AMD EPYC).", "Our DFT code, HSE06 single point with band energies (13 atoms, 30 k-points, bands at 6 k-points): 82 s on 16 vCPUs (AMD EPYC).", "Our DFT code, r²SCAN single point with band energies (13 atoms, 100 k-points, bands at 4 k-points): 10 s on 4 vCPUs (AMD EPYC).", "Our DFT code, r²SCAN DFPT Γ-point phonons, permittivity and Born charges with their ground state (13 atoms, 48 k-points, further k-points of its own for the field's response): 20 s on 16 vCPUs (AMD EPYC).", "pydefect, finite-size charge corrections, 20 runs: 2 to 4 s each on 4 vCPUs (AMD EPYC), summing to 48 s.", "Its runs, timed or not, include those on the perfect crystal, and the semilocal search for the defect's structures."]}}